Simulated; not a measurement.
{"formula": "U3Si2C2", "space_group": "I4/mmm", "property": "magnetic ground state among collinear orders", "method": {"name": "r²SCAN", "program": "dft", "known_error": "On compounds of Ce, Yb and the actinides in our tests, it told rightly whether a magnet has a net moment or is an antiferromagnet in 29 of 41, and gave moments to 30 of 43 that have no magnetic order."}, "notes": ["The moments are spins alone, and a site's is that within a sphere whose radius is about 0.4 of its atom's shortest bond.", "A label such as U1 counts that element's sites, in the structure's order.", "The values with spin–orbit coupling rest on a further run, with no atom moved and the spins started along c. All the others leave it out.", "The polarisation is averaged over about 0.1 eV.", "A partly filled 5f shell has several states in r²SCAN, and a calculation can end in one that is up to 0.1 eV per atom above the lowest, with another gap and another ranking of the magnetic orders. In our tests, r²SCAN's volumes for metals with moments on uranium ran from 4% too small to 7% too large. In our tests against measurement, r²SCAN bound uranium's carbides too weakly, by 0.05 to 0.3 eV per atom, and most where they have least carbon.", "The moments on uranium are the spins alone, without the orbital moment, which opposes the spin and is usually as large or larger. The real moments on uranium, and their order, may be quite different, and in many such metals they vanish.", "The fillings of the 5f orbitals in these states weren't compared, so some of the difference between them may not be a coupling of the spins.", "DFT can miss strong correlation in the 5f bands of uranium, so the real states at the Fermi level may be quite different.", "r²SCAN can give a metal moments that are too large, or that the real one lacks, and can choose the wrong order."], "caution": "Some of these results are doubtful; see the notes after them.", "structure": {"cell": {"a": 3.637, "c": 18.007}, "sites": [["U", "2a", 0, 0, 0], ["U", "4e", 0, 0, 0.1793], ["Si", "4e", 0, 0, 0.41], ["C", "4e", 0, 0, 0.3049]], "relaxed_in": "r²SCAN", "starting_structure": "a calculated one from the Materials Project"}, "values": {"magnetic_order": "ferrimagnetic", "kind_of_order_is_decided_in_this_method": true, "net_moment_μB_per_formula_unit": 1.48, "magnetisation_T": 0.14, "site_moments_μB": {"U1": -2.16, "U2": 1.49, "C": -0.08}, "spin_polarisation_at_fermi_level_percent": 57, "with_spin_orbit": {"sizes_of_spin_moments_μB": {"U": {"from": 1.35, "to": 1.99}}, "net_spin_moment_μB_per_formula_unit": 1.35}, "without_it_on_the_same_k_points": {"sizes_of_spin_moments_μB": {"U": {"from": 1.49, "to": 2.16}}, "net_spin_moment_μB_per_formula_unit": 1.51}, "list_of_orders_from_another_structure_or_filling": [{"order": "spins opposed in none of the U1–U2 pairs at 3.01 Å, half of the U2–U2 pairs at 3.67 Å and half of the U1–U1 pairs at 3.67 Å", "energy_meV_per_magnetic_atom": -73}, {"order": "spins opposed in all of the U1–U2 pairs at 3.01 Å, half of the U2–U2 pairs at 3.67 Å and half of the U1–U1 pairs at 3.67 Å", "energy_meV_per_magnetic_atom": -42}, {"order": "the ground state's order (spins opposed in all of the U1–U2 pairs at 3.01 Å, none of the U2–U2 pairs at 3.67 Å and none of the U1–U1 pairs at 3.67 Å)", "energy_meV_per_magnetic_atom": -29}, {"order": "parallel spins", "energy_meV_per_magnetic_atom": 0}]}, "ground_state": {"method": "r²SCAN", "program": "dft", "energy_above_hull_meV_per_atom": 0}, "notes_on_the_results": {"notes": ["By their coarse meshes of k-points, the list's energies can be several meV off.", "The runs in the list of orders had another structure, spin state or filling of the orbitals than the ground state, so their energies don't measure the coupling of its spins.", "Spins are opposed in all of the U1–U2 pairs at 3.23 Å and in none of the U2–U2 pairs at 3.62 Å.", "This is the lowest state found from 17 collinear starts. The list's distances and energies, per U, are from rougher runs with fewer k-points, on one structure from earlier in the search, far from the final one. With the two compared states relaxed and with the full k-points, this state lies 49 meV per U below parallel spins. The order that is lowest in the list ends 22 meV per U above this one. The list leaves out further states, from +11.3 up.", "Parallel spins gain 36 meV per U by a distortion that changes the crystal's symmetry, to which an opposed order led, and the comparison allows for that. Much of that gain may come from another filling of the f orbitals, and not from the atoms' moves.", "A distortion to a lower symmetry strains the crystal by up to 2.0%, which is averaged out in the structure that is given.", "Spin–orbit coupling takes the ground state's density of states at the Fermi level from 0.55 to 0.71 per eV per atom. So large a change may come from a sharp peak, and is then unreliable."]}}